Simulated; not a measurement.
{"formula": "Ba3SnS4", "space_group": "Pm-3m", "property": "effective masses", "method": {"name": "r²SCAN+rVV10 without spin–orbit coupling or phonons, as the bare bands' conductivity masses, averaged over each edge's carriers at 300 K", "program": "The DFT code and BoltzTraP2 26.3.1", "known_error": "In our tests against HSE06 with spin–orbit coupling, r²SCAN's mean masses were 8% off for the electrons of 12 semiconductors and 13% off for the holes of nine, which were mostly too light."}, "notes": ["The distance to the next band is the least at one k-point, among the states within 0.1 eV of the edge.", "Spin–orbit coupling on its heavy atoms can change the masses markedly.", "The remaining notes are on the crystal's structure and ground state.", "With spin–orbit coupling a gap in r²SCAN+rVV10 is usually too narrow, so it needn't be nearer the real one than the gap without."], "caution": "The crystal's structure or ground state is in some doubt; see the notes after the results.", "values": {"electron_mass_mₑ": 0.26, "electron_density_of_states_mass_mₑ": 0.91, "effective_density_of_conduction_states_at_300_K_per_cm3": 2.2e+19, "conduction_bottom_at": "R", "distance_to_the_next_conduction_band_eV": 0.0, "hole_mass_mₑ": 0.16, "hole_density_of_states_mass_mₑ": 0.14, "effective_density_of_valence_states_at_300_K_per_cm3": 1.3e+18, "valence_top_at": "R", "distance_to_the_next_valence_band_eV": 1.49}, "structure": {"cell": {"a": 6.264}, "sites": [["Ba", "3c", 0, 0.5, 0.5], ["Sn", "1a", 0, 0, 0], ["S", "1b", 0.5, 0.5, 0.5], ["S", "3d", 0.5, 0, 0]], "relaxed_in": "r²SCAN+rVV10", "starting_structure": "a calculated one from the Materials Project"}, "ground_state": {"method": "r²SCAN+rVV10", "program": "dft", "energy_above_hull_meV_per_atom": 85, "magnetic_order": "none"}, "notes_on_the_results": {"notes": ["Three bands meet at the conduction bottom, to within 5 meV.", "The remaining notes are on the crystal's structure and ground state.", "Another structure of this formula, one from OQMD in space group Pmm2, lies 33 meV per atom below the crystal.", "At its size, the gap in r²SCAN+rVV10 is typically 20 to 40% too narrow, by our tests, and can be under half the real one."]}, "run_times": {"this_property": ["r²SCAN+rVV10 single point with band energies, 3 runs (8 atoms, 54 k-points): from 6 s (bands at 1 k-point) to 14 s (bands at 65 k-points) on 4 vCPUs (Intel Xeon), summing to 28 s.", "r²SCAN+rVV10 single point with band energies, 4 runs (8 atoms, 54 k-points): from 5 s (bands at 134 k-points) to 11 s (bands at 320 k-points) on 16 vCPUs (Intel Xeon), summing to 31 s.", "BoltzTraP2, band interpolation and Boltzmann transport (8 atoms, 4 bands, 444 irreducible k-points): 7 s on 4 vCPUs (AMD EPYC).", "Together these used 11 vCPU-minutes."]}}